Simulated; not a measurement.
{"step": "Ir(EtCp)(chd)* + O* → Ir(chd)* + cyclo[C(CH2CH3)(O)CHCHCHCH]*", "covered_by": "O*, 14 in the cell, or 7.7 a nm²", "abbreviations": {"EtCp": "ethylcyclopentadienyl, C7H9", "chd": "1,3-cyclohexadiene, C6H8"}, "face": "Ir(211)", "about": "Part of a network of reactions for the thermal atomic layer deposition of Ir on itself. The slab was cut from the crystal at rev-vdW-DF2's lattice (a = 3.859 Å), and is 8.5 Å thick, with its lowest 50% of atoms held. It has (111) terraces three atoms wide, between (100) steps. In rev-vdW-DF2's tests of this slab with Cl, CO and an adatom, a finer k-mesh than the energies' moved an energy of adsorption by up to 0.008 eV (0.4%), a wider cell (where the site was the same) by 0.009 eV (0.5%), and more held layers by 0.02 eV (1.2%), where the percentages are of those energies' mean size.", "method": "Plane-wave PAW DFT in our DFT code. rev-vdW-DF2 made the structures and vibrations, from starts that learned potentials proposed, and r²SCAN+rVV10, optB88-vdW and RPBE are single points on those structures. optB88-vdW is close kin to rev-vdW-DF2, so their agreement shows little. RPBE has no dispersion, so it binds large fragments too weakly, to the slab and to each other. A star marks what is adsorbed. Energies are electronic, with no zero-point energy unless they say so. PET-MAD ran with D3 dispersion. The slab is Ir120, with its lowest 60 atoms held, in a cell of 1.82 nm² by 30 Å, with a dipole correction. Its k-mesh is 2×2 shifted for structures and 2×2 shifted for energies, which are extrapolated from a Gaussian smearing of 0.2 eV. Each energy had a search for lower electronic states. rev-vdW-DF2's also tested for a magnet, and the other methods have spin only where it found one. In a bond or a structure the slab's atoms are marked (s) and the layer's (l), and z is from the slab's highest atom under the layer alone. Atoms count as bonded within 1.22 times the sum of their covalent radii plus 0.1 Å, and hollows of different stacking aren't told apart. Wavenumbers are with the slab held still, so by the reduced mass the stretch of a bond to one of its atoms is too low, by up to about half where that atom is much the lighter. The layer is held still too, so the stretch of a heavy atom's bond to one of its light atoms can be several times too low. The layer's copies are spectators, and whatever the equation names is added to them. Every structure has that same count, which stay whole on the slab but are arranged anew, and its energy is taken against the layer alone, as its own search arranged it, which needn't be the lowest way. What is added can squeeze the spectators into the rest of a small cell, which can cost more than on a wide face at this coverage. Only a metal atom that is added, bare or in a complex, may bond to spectators, and not if one of its ligands is their like. Any other bond to one counts as another species, and so as another step. Whether such a layer would form, or last at a process's temperature, isn't tested here. Each reactant and product is at its lowest found, in a cell of its own with the whole layer. But Ir(EtCp)(chd)* was sought by landing the free molecule, so a lower form may lie behind a barrier. A path may pass through such a form, and the values still count from the given one.", "the_layer_alone_in_rev-vdW-DF2": {"copies_by_their_bonds": {"O to 2 Ir": 10, "O to 3 Ir": 4}}, "search": "The learned potential PET-MAD began 64 scans, and refined the lowest. DFT tried 1 of its lowest paths, and a lower one may exist. Moves between sites, of the spectators too, are taken to be faster than the step.", "known_errors": ["Against 15 barriers of small molecules on Ru, Rh, Ir and NiAl, derived from measurements (three are those of functionals that match molecular beams, one of them RPBE), the mean absolute error was 0.41 eV (46% of the mean size) in rev-vdW-DF2, 0.50 (55%) in r²SCAN+rVV10, 0.35 (39%) in optB88-vdW and 0.16 (18%) in RPBE. On average rev-vdW-DF2 put the 7 from the gas 0.56 eV (77%) too low, the 5 splittings on the surface 0.29 eV (31%) too low and the 3 recombinations 0.28 eV (22%) too high. In rev-vdW-DF2, 29 differences between them of over 0.2 eV (0.87 on average) were 58% off, and 86% had the right sign. So rev-vdW-DF2 missed our pass mark (0.2 eV and 25%, with differences under 50% off and 85% right in sign). RPBE met it. Trends between faces are barely tested. No measured case had a halogen, a precursor or a large ligand, or was on Mo or a silicide.", "In all 26 whole reactions that were checked against tabulated enthalpies (of metal halides, carbonyls and RuO₄), all four methods put the way from the gaseous precursor to the film too far uphill, by a mean 1.6 to 1.9 eV a molecule (47% to 57% of the mean size). Their spread doesn't show this error, and how it's shared among the steps is unknown.", "That check is of clean faces. Among spectators only two values were checked, water's binding among O on Ru and CO's barrier to burning among O on Rh (with 0.44 of a layer, against the measured 0.5), and the mean absolute error was 0.18 eV (20% of the mean size) in rev-vdW-DF2, 0.33 (37%) in r²SCAN+rVV10, 0.18 (21%) in optB88-vdW and 0.27 (30%) in RPBE. These are too few for a pass.", "A lower arrangement may exist. A fragment that is no step's reactant has seldom had such a start.", "Of 161 random states and tops on covered faces, a search twice as long from another seed found one lower by over 0.1 eV for 29 (18%), by 1.12 eV at most, and only a higher one for 25. It found one for 1 of the 2 that had none.", "In 14 random cases with no spin in the narrower cells, VASP's r²SCAN+rVV10 gave the saddles' heights over their two ends within 0.008 eV of this program's on average (1.0% of their mean size), and 0.04 eV at worst."], "outcome": "On the lowest proposed path DFT couldn't converge this step's saddle, so the barrier is only an estimate, which may be too high or too low. The top is no stationary point: DFT relaxed it with its reacting coordinates held where PET-MAD's path was highest, and with springs on any other bond within the adsorbate that was about to part. Its distances from the slab were held too, as a first relaxation slid away from that point or was otherwise unsound. ", "in_rev-vdW-DF2": {"apart": {"Ir(EtCp)(chd)*": "Ir to 5 Ir; C to 1 Ir (×6); H to 1 Ir", "O*": "O to 3 Ir"}, "at_the_top": {"bonds_to_the_slab_Å": {"C12–Ir(s)": [2.28], "O32–Ir(s)": [1.88, 1.99]}, "own_bonds_Å": {"C2–C6": 1.53, "C6–C9": 1.5, "Ir1–C10": 2.5, "C9–C10": 1.41, "Ir1–C12": 2.28, "C10–C12": 1.46, "Ir1–C14": 2.22, "C12–C14": 1.48, "Ir1–C16": 2.47, "C9–C16": 1.43, "C14–C16": 1.4, "Ir1–C18": 2.13, "Ir1–C20": 2.1, "C18–C20": 1.44, "Ir1–C22": 2.14, "C20–C22": 1.45, "C22–C24": 1.51, "C24–C27": 1.54, "Ir1–C30": 2.14, "C18–C30": 1.45, "C27–C30": 1.52}, "bader_charge_e": -0.12, "bader_charges_e": {"Ir1": 0.5, "C2": 0.03, "C6": 0.07, "C9": 0.0, "C10": -0.09, "C12": -0.24, "C14": -0.14, "C16": -0.07, "C18": -0.09, "C20": -0.09, "C22": -0.04, "C24": 0.06, "C27": 0.05, "C30": -0.07, "O32": -0.76}, "work_function_eV": {"the_layer_alone": 6.82, "with_it": 5.01}, "wavenumbers_cm-1": "28i 20 25 45 60 72 75 95 106 127 149 168 188 194 231 245 255 288 369 390 395 419 430 459 514 549 565 577 592 621 625 698 758 772 787 810 830 833 842 864 869 886 891 905 939 942 977 990 993 997 1001 1041 1043 1057 1063 1086 1118 1159 1190 1203 1216 1231 1239 1274 1295 1298 1312 1360 1362 1371 1380 1382 1394 1419 1421 1437 1451 1453 1486 2819 2910 2919 2920 2941 2956 2978 3009 3015 3043 3054 3069 3075 3093 3105 3131 3134", "to_the_nearest_spectators_Å": ["H31–O(l) 2.13", "H11–O(l) 2.69", "O32–O(l) 2.81"], "structure_Å": "Ir1 0.00 0.00 3.13; C2 4.77 0.27 4.24; H3 5.44 0.69 5.01; H4 5.33 0.23 3.29; H5 4.52 -0.76 4.54; C6 3.52 1.15 4.10; H7 3.81 2.18 3.86; H8 2.99 1.19 5.06; C9 2.58 0.66 3.04; C10 1.81 1.44 2.16; H11 1.72 2.52 2.16; C12 1.14 0.54 1.22; H13 0.14 0.80 0.80; C14 1.45 -0.84 1.66; H15 1.10 -1.76 1.20; C16 2.33 -0.72 2.74; H17 2.79 -1.56 3.25; C18 -1.10 0.75 4.78; H19 -0.75 1.64 5.31; C20 -0.59 -0.56 5.07; H21 0.18 -0.73 5.83; C22 -1.04 -1.58 4.13; H23 -0.51 -2.53 4.14; C24 -2.51 -1.64 3.79; H25 -3.06 -2.07 4.65; H26 -2.66 -2.35 2.96; C27 -3.03 -0.24 3.44; H28 -3.41 -0.21 2.40; H29 -3.88 0.06 4.08; C30 -1.93 0.79 3.59; H31 -2.14 1.78 3.19; O32 4.62 1.16 1.23; Ir(s) 2.06 0.78 -0.84; Ir(s) 3.93 2.57 0.00; Ir(s) 4.47 -0.23 -0.02; O(l) -2.20 2.61 1.23; O(l) 1.44 4.76 0.69; O(l) 4.16 3.94 1.32"}}, "notes": ["Some of the clean face's values are from a cell of another width.", "The clean face's top is no saddle.", "The two faces' tops are bound in unlike ways, so their difference includes a change of path."], "doubts": ["Some of these results are doubtful; see the notes after them."], "notes_on_the_results": {"doubts": ["Ir(EtCp)(chd)* has a ring that lies on the surface, and holds its Ir by only one carbon, so it's well on the way to splitting.", "Ir(EtCp)(chd)* on the clean face has a ring that lies on the slab, and holds its Ir by only one carbon, so it's well on the way to splitting."]}, "run_times": ["a search for a fragment's layers with the learned potential PET-MAD (158 atoms): 4,424 s on 16 vCPUs (AMD EPYC).", "anneals by molecular dynamics, and relaxations with a learned potential, and not DFT (134 atoms): 85 s on one shared H100.", "relaxations with a learned potential, and not DFT (134 atoms): 1 s on one shared H100.", "rev-vdW-DF2 relaxation of a slab in our DFT code, 4 runs (134 atoms): 183 to 268 s each on 16 vCPUs (AMD EPYC, Intel Xeon).", "rev-vdW-DF2 single point on a slab in our DFT code, with a search for lower electronic states, 3 runs (134 atoms): 190 to 1,810 s each on 16 vCPUs (AMD EPYC, Intel Xeon).", "a search for a fragment's poses with the learned potential PET-MAD (151 atoms): 2,101 s on 16 vCPUs (AMD EPYC).", "a search for a step's saddles with the learned potential PET-MAD, 2 runs (152 to 166 atoms): 7,158 to 7,954 s each on 16 vCPUs (AMD EPYC, Intel Xeon).", "a search for a fragment's poses among spectators with the learned potential PET-MAD (165 atoms): 1,675 s on 16 vCPUs (AMD EPYC).", "rev-vdW-DF2 search for a saddle and its ends in our DFT code, with the learned potential PET-MAD choosing the steps (166 atoms): 24,958 s on 16 vCPUs (Intel Xeon).", "r²SCAN+rVV10 single point on a slab in our DFT code, with a search for lower electronic states, 2 runs (134 to 166 atoms): 522 to 558 s each on 16 vCPUs (Intel Xeon).", "optB88-vdW single point on a slab in our DFT code, with a search for lower electronic states, 2 runs (134 to 166 atoms): 206 to 302 s each on 16 vCPUs (AMD EPYC, Intel Xeon).", "RPBE single point on a slab in our DFT code, with a search for lower electronic states, 2 runs (134 to 166 atoms): 120 to 199 s each on 16 vCPUs (Intel Xeon).", "rev-vdW-DF2 relaxation of a held top in our DFT code, with the learned potential PET-MAD choosing the steps (166 atoms): 557 s on 16 vCPUs (Intel Xeon).", "a run of our DFT code that needed more memory (166 atoms): 824 s on 16 vCPUs (Intel Xeon).", "rev-vdW-DF2 single point on a slab in our DFT code, with a search for lower electronic states (166 atoms): 549 s on 32 vCPUs (Intel Xeon).", "rev-vdW-DF2 force constants of an adsorbate by finite differences in our DFT code, 6 runs (166 atoms): 2,446 to 5,482 s each on 16 vCPUs (Intel Xeon)."]}